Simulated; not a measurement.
{"formula": "C14H10MnN6O4", "space_group": "Cc", "property": "electric field gradients and quadrupole couplings", "method": {"name": "r²SCAN+rVV10", "program": "dft", "known_error": "In our tests on 74 crystals, none a known magnet or with a U, 83 quadrupole couplings lay typically 10% from the measured ones, but small ones can be far off, and in four salts with nearly degenerate d orbitals Fe's Mössbauer splittings were mostly 1.6 to 3 times too large."}, "notes": ["The gradients are for atoms at rest. Vzz is the tensor's principal value of largest size. A coupling is the size of eQVzz/h, for the isotope's tabulated quadrupole moment Q (Stone, IAEA, INDC(NDS)-0833, 2021). A site's number counts its element's sites in the structure's order.", "The gradients are those of the magnetic state, whose order, uneven filling of the orbitals or slight distortion can give a site a gradient or an asymmetry that the structure's symmetry forbids. Where it makes a site's atoms differ, the largest is given. An NQR line leaves out the hyperfine field of that order, which would split it.", "Our tests had no ²H, and no ¹⁴N in a molecule. Where water or a CH₃, NH₃ or NH₄ group turns, a measured coupling is an average, and can be far smaller.", "The remaining notes are on the crystal's structure and ground state.", "Without a U, the gap in r²SCAN+rVV10 of a compound with moments on an open d shell can be several times too narrow.", "r²SCAN+rVV10 can choose the wrong magnetic order, or give one to a crystal that really has none."], "caution": "Some of these results are doubtful; see the notes after them.", "structure": {"cell": {"a": 14.451, "b": 12.419, "c": 9.311, "beta": 108.78}, "sites": [["Mn", "4a", -0.0004, 0.1297, -0.0024], ["C", "4a", 0, 0.4025, 0.8093], ["C", "4a", 0.0109, 0.503, 0.7539], ["C", "4a", 0.0519, 0.0188, 0.2933], ["C", "4a", 0.0824, 0.3593, 0.918], ["C", "4a", 0.1002, 0.4401, 0.3053], ["C", "4a", 0.1713, 0.4159, 0.9682], ["C", "4a", 0.1821, 0.4819, 0.4127], ["C", "4a", 0.2342, 0.1223, 0.7016], ["C", "4a", 0.2759, 0.1731, 0.6034], ["C", "4a", 0.2812, 0.1377, 0.8548], ["C", "4a", 0.3616, 0.2351, 0.657], ["C", "4a", 0.3663, 0.2013, 0.9092], ["C", "4a", 0.4082, 0.2505, 0.8124], ["C", "4a", 0.4587, 0.4609, 0.1918], ["O", "4a", 0.0837, 0.0955, 0.2334], ["O", "4a", 0.0889, 0.0133, 0.9263], ["O", "4a", 0.4243, 0.3883, 0.2553], ["O", "4a", 0.4243, 0.49, 0.0571], ["N", "4a", 0.0964, 0.2633, 0.9948], ["N", "4a", 0.1862, 0.2587, 0.0868], ["N", "4a", 0.2317, 0.349, 0.0726], ["N", "4a", 0.2532, 0.1765, 0.4496], ["N", "4a", 0.3184, 0.2342, 0.4097], ["N", "4a", 0.3842, 0.2697, 0.5324], ["H", "4a", 0.1043, 0.3608, 0.259], ["H", "4a", 0.17, 0.0724, 0.6583], ["H", "4a", 0.1938, 0.1446, 0.3658], ["H", "4a", 0.251, 0.4393, 0.4507], ["H", "4a", 0.2513, 0.1005, 0.9357], ["H", "4a", 0.3038, 0.3597, 0.1394], ["H", "4a", 0.4001, 0.2113, 0.0304], ["H", "4a", 0.4313, 0.1409, 0.2727], ["H", "4a", 0.4493, 0.0399, 0.6689], ["H", "4a", 0.4745, 0.2975, 0.8548]], "relaxed_in": "r²SCAN+rVV10", "starting_structure": "a measured one from the Crystallography Open Database"}, "values": {"sites": {"Mn": {"Vzz_1e21_V_per_m2": 1.84, "asymmetry": 0.21, "Vzz_axis": "at 20° to its shortest bond (to O)", "isotope": "55Mn", "quadrupole_coupling_size_MHz": 14.7, "highest_NQR_line_MHz": 4.37}, "C1": {"Vzz_1e21_V_per_m2": 2.58, "asymmetry": 0.33}, "C2": {"Vzz_1e21_V_per_m2": 2.82, "asymmetry": 0.1}, "C3": {"Vzz_1e21_V_per_m2": 3.71, "asymmetry": 0.3}, "C4": {"Vzz_1e21_V_per_m2": -2.21, "asymmetry": 0.37}, "C5": {"Vzz_1e21_V_per_m2": 2.94, "asymmetry": 0.07}, "C6": {"Vzz_1e21_V_per_m2": -2.64, "asymmetry": 0.11}, "C7": {"Vzz_1e21_V_per_m2": 2.39, "asymmetry": 0.49}, "C8": {"Vzz_1e21_V_per_m2": 2.46, "asymmetry": 0.54}, "C9": {"Vzz_1e21_V_per_m2": -2.68, "asymmetry": 0.1}, "C10": {"Vzz_1e21_V_per_m2": 3.17, "asymmetry": 0.09}, "C11": {"Vzz_1e21_V_per_m2": -2.19, "asymmetry": 0.32}, "C12": {"Vzz_1e21_V_per_m2": 2.89, "asymmetry": 0.07}, "C13": {"Vzz_1e21_V_per_m2": 2.53, "asymmetry": 0.37}, "C14": {"Vzz_1e21_V_per_m2": 3.63, "asymmetry": 0.27}, "O1": {"Vzz_1e21_V_per_m2": -10.7, "asymmetry": 0.72, "isotope": "17O", "quadrupole_coupling_size_MHz": 6.62, "highest_NQR_line_MHz": 1.83}, "O2": {"Vzz_1e21_V_per_m2": -12.3, "asymmetry": 0.4, "isotope": "17O", "quadrupole_coupling_size_MHz": 7.63, "highest_NQR_line_MHz": 2.22}, "O3": {"Vzz_1e21_V_per_m2": -10.7, "asymmetry": 0.74, "isotope": "17O", "quadrupole_coupling_size_MHz": 6.64, "highest_NQR_line_MHz": 1.83}, "O4": {"Vzz_1e21_V_per_m2": -12.5, "asymmetry": 0.38, "isotope": "17O", "quadrupole_coupling_size_MHz": 7.74, "highest_NQR_line_MHz": 2.26}, "N1": {"Vzz_1e21_V_per_m2": -6.64, "asymmetry": 0.74, "isotope": "14N", "quadrupole_coupling_size_MHz": 3.28, "highest_NQR_line_MHz": 3.07}, "N2": {"Vzz_1e21_V_per_m2": -9.55, "asymmetry": 0.49, "isotope": "14N", "quadrupole_coupling_size_MHz": 4.72, "highest_NQR_line_MHz": 4.12}, "N3": {"Vzz_1e21_V_per_m2": 5.29, "asymmetry": 0.86, "isotope": "14N", "quadrupole_coupling_size_MHz": 2.61, "highest_NQR_line_MHz": 2.52}, "N4": {"Vzz_1e21_V_per_m2": 5.29, "asymmetry": 0.87, "isotope": "14N", "quadrupole_coupling_size_MHz": 2.61, "highest_NQR_line_MHz": 2.52}, "N5": {"Vzz_1e21_V_per_m2": -9.6, "asymmetry": 0.48, "isotope": "14N", "quadrupole_coupling_size_MHz": 4.74, "highest_NQR_line_MHz": 4.13}, "N6": {"Vzz_1e21_V_per_m2": -6.73, "asymmetry": 0.71, "isotope": "14N", "quadrupole_coupling_size_MHz": 3.33, "highest_NQR_line_MHz": 3.09}, "H1": {"Vzz_1e21_V_per_m2": 2.87, "asymmetry": 0.06, "isotope": "2H", "quadrupole_coupling_size_MHz": 0.198, "highest_NQR_line_MHz": 0.152}, "H2": {"Vzz_1e21_V_per_m2": 2.89, "asymmetry": 0.06, "isotope": "2H", "quadrupole_coupling_size_MHz": 0.2, "highest_NQR_line_MHz": 0.153}, "H3": {"Vzz_1e21_V_per_m2": 2.54, "asymmetry": 0.17, "isotope": "2H", "quadrupole_coupling_size_MHz": 0.176, "highest_NQR_line_MHz": 0.139}, "H4": {"Vzz_1e21_V_per_m2": 2.88, "asymmetry": 0.06, "isotope": "2H", "quadrupole_coupling_size_MHz": 0.199, "highest_NQR_line_MHz": 0.152}, "H5": {"Vzz_1e21_V_per_m2": 2.82, "asymmetry": 0.06, "isotope": "2H", "quadrupole_coupling_size_MHz": 0.195, "highest_NQR_line_MHz": 0.149}, "H6": {"Vzz_1e21_V_per_m2": 2.55, "asymmetry": 0.18, "isotope": "2H", "quadrupole_coupling_size_MHz": 0.176, "highest_NQR_line_MHz": 0.14}, "H7": {"Vzz_1e21_V_per_m2": 2.9, "asymmetry": 0.07, "isotope": "2H", "quadrupole_coupling_size_MHz": 0.2, "highest_NQR_line_MHz": 0.153}, "H8": {"Vzz_1e21_V_per_m2": 2.84, "asymmetry": 0.06, "isotope": "2H", "quadrupole_coupling_size_MHz": 0.197, "highest_NQR_line_MHz": 0.15}, "H9": {"Vzz_1e21_V_per_m2": 2.91, "asymmetry": 0.07, "isotope": "2H", "quadrupole_coupling_size_MHz": 0.201, "highest_NQR_line_MHz": 0.154}, "H10": {"Vzz_1e21_V_per_m2": 2.92, "asymmetry": 0.06, "isotope": "2H", "quadrupole_coupling_size_MHz": 0.202, "highest_NQR_line_MHz": 0.154}}}, "ground_state": {"method": "r²SCAN+rVV10", "program": "dft", "energy_above_hull_meV_per_atom": 244, "magnetic_order": "antiferromagnetic"}, "notes_on_the_results": {"notes": ["By Löwdin's projections, Mn's d orbitals hold 5.23 electrons, and dxy + dx²−y² − (dxz + dyz)/2 − dz² is +0.01, with z along the axis of Vzz. These counts move charge from anions to cations, so they compare only between sites with like neighbours, and to about 0.03 electron. A positive imbalance makes Vzz more positive, but uneven p orbitals, which aren't counted, often outweigh it.", "Where the asymmetry is near 1, Vzz's sign and axis say little."]}, "run_times": {"this_property": ["r²SCAN+rVV10 single point with electric field gradients (70 atoms, 48 k-points, spin-polarised): 3.0 min on 16 vCPUs (AMD EPYC).", "r²SCAN+rVV10 single point (70 atoms, 48 k-points, spin-polarised): 6.9 min on 16 vCPUs (AMD EPYC).", "Together these used 2.6 vCPU-hours."]}}